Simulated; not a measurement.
{"material": "amorphous SiO₂/largely crystalline HfO₂ with an oxide layer of 75% Ga and 25% Tl", "family": "dipole layers between amorphous silica and largely crystalline hafnia", "design": {"dopant": "Tl", "codopant": "Ga", "share": 75}, "added_cations_1e14_per_cm2": {"Ga": 5.44, "Tl": 1.81}, "method": "Learned potentials made this structure. NEP89 quenched the two films, and PET-MAD relaxed them, and then, with every mass set to 25 u, melted the middle of the stack at 5000 K, held it at 3200 K for 4.5 ps, cooled it to 1400 K in 9 ps and then to 100 K, and relaxed it. r²SCAN at 500 eV (PAW, Γ point, dipole correction) then relaxed it for up to 12 steps, towards 0.12 eV/Å. Atoms tagged 0 stayed where the potentials put them, and those tagged 2 moved as one body. The undoped stacks' and crystalline oxides' values were calculated beforehand in the DFT code, with the same PAW files. A threshold shift is the vacuum step of a blank, which is the same stack with a layer of HfO₂, less this stack's.", "check_against_measurements": "This method missed its check: for six elements, differences between mean shifts were 0.32 V off, where 0.25 was allowed and predicting no change gives 0.44. That supports a large change's direction, and not its size. The other quantities are unchecked. No measured shift was compared for Ga. No measured shift was compared for Tl.", "limits": "There is no silicon channel, gate metal or fixed charge, and the layer was put at the interface by hand. The potentials have no explicit long-range electrostatics. PET-MAD's energies favour large dipoles more than r²SCAN's do, so it probably exaggerates differences between layers. The slab's free faces can set its gap. The melt's height is fixed by an assumed volume for each oxide, which the added thickness mostly repeats.", "note": "This is one small glass. Its step scatters from glass to glass by 0.6 to 1.2 V, depending on the layer, so only the mean of many is a prediction. A state's shares are as the DFT code divides it among the atoms, and another division would give other shares.", "zero_of_the_shifts": "The blank only adds HfO₂ to HfO₂, which should shift nothing, yet its vacuum step lies 0.26 ± 0.05 V from that of the stack with no layer, for an unknown cause. So the zero of these shifts is unsure by about that much, and those from the blank were mostly more negative than the measured ones.", "threshold_shift_of_all_cells_V": {"mean": -0.435, "standard_error": 0.077, "cells": 125, "mean_from_the_stack_with_no_layer": -0.174}, "r2SCAN": {"vacuum_step_hafnia_less_silica_eV": 0.321, "slab_gap_eV": 3.105, "highest_filled_state_shares": {"Si": 0.0, "O": 0.96, "Hf": 0.04, "Ga": 0.0, "Tl": 0.0}, "lowest_empty_state_shares": {"Si": 0.04, "O": 0.47, "Hf": 0.08, "Ga": 0.13, "Tl": 0.28}, "threshold_shift_V": -1.587, "largest_force_left_eV_per_angstrom": 0.055, "dopants": {"Ga": {"effective_coordination_number": 4.33, "oxygen_bond_angstrom": 1.892, "share_of_its_oxygens_on_Si": 0.41, "share_of_its_oxygens_on_Hf": 0.77}, "Tl": {"effective_coordination_number": 5.16, "oxygen_bond_angstrom": 2.799, "share_of_its_oxygens_on_Si": 0.36, "share_of_its_oxygens_on_Hf": 0.82}}, "Si_O_Si_bridges": 42, "oxygens_on_one_Si": 12, "O_O_bonds": 0}, "structure_from_the_learned_potentials": {"cell_angstrom": [10.5, 10.5, 29.0], "elements": "Si O Si O O O O O O Si O O Si O O O Si O O O Si O O O Si O O O O O Si O Si Si Si Si Si Si O O O O O Si Si O O O Si O O Si O Si Si O O Si O Si O O O O Si O O O O O Si O O O O Hf O O O O Hf O O Hf O Hf Hf O O O O O Hf O Hf O Hf O Hf Hf Hf O Hf O Hf O Hf O Hf O O Hf O O Hf O Hf O O O O O O Hf Hf Hf Hf O O O O Hf O O O O O O O O O Hf O O O Ga Ga O Ga O O Ga O Tl Tl O O Ga O Ga O O", "tags": "110101100111101110000000111110101111000111001001001010011001101110010001122221121222121211112112111212122211222112112211121112211222222211112212111111111111111111", "positions_angstrom": [[9.65, 1.961, 16.589], [8.237, 1.881, 13.344], [9.562, 9.841, 6.687], [0.872, 6.115, 11.22], [8.583, 8.67, 6.078], [8.404, 3.006, 16.336], [1.722, 2.932, 12.404], [3.155, 3.699, 8.242], [9.185, 4.072, 5.982], [2.472, 6.491, 11.075], [1.315, 10.044, 9.863], [9.735, 3.342, 11.721], [8.196, 8.337, 9.697], [2.905, 9.26, 7.974], [3.966, 10.054, 10.264], [5.759, 3.557, 10.151], [2.713, 9.302, 9.566], [1.441, 1.63, 7.677], [7.373, 2.01, 6.161], [2.531, 6.176, 7.692], [7.741, 3.559, 6.613], [5.068, 5.57, 7.971], [2.299, 7.861, 5.751], [6.284, 1.317, 8.433], [0.567, 2.467, 11.363], [1.198, 2.82, 9.931], [9.158, 9.656, 9.926], [4.375, 3.655, 12.472], [8.365, 9.563, 12.981], [8.574, 0.166, 7.703], [6.955, 9.164, 12.329], [7.752, 3.458, 8.268], [4.286, 10.276, 11.84], [6.852, 2.596, 9.349], [5.682, 4.23, 11.671], [8.249, 2.705, 11.989], [7.122, 0.737, 7.176], [2.515, 6.272, 6.074], [0.587, 4.054, 7.697], [0.008, 0.915, 11.5], [7.157, 3.876, 12.344], [3.327, 5.446, 10.14], [2.121, 0.061, 5.773], [1.067, 1.28, 6.108], [10.067, 7.067, 11.395], [4.037, 5.784, 5.597], [10.129, 0.573, 5.774], [2.612, 7.844, 10.221], [3.575, 5.255, 8.526], [0.416, 9.106, 7.198], [5.826, 5.842, 11.923], [7.108, 8.424, 6.777], [9.045, 6.508, 12.532], [5.492, 5.781, 6.411], [1.964, 9.177, 6.648], [7.121, 8.417, 10.899], [6.304, 7.989, 13.292], [1.657, 3.068, 8.414], [7.347, 8.009, 8.337], [3.23, 2.567, 12.917], [9.237, 7.117, 9.995], [6.373, 9.893, 6.618], [3.673, 9.063, 12.728], [3.026, 2.443, 14.531], [0.006, 9.945, 10.788], [0.985, 2.749, 5.399], [1.237, 5.369, 5.526], [7.774, 2.027, 10.575], [6.233, 7.219, 6.145], [6.572, 4.59, 6.085], [0.334, 4.105, 6.096], [5.699, 3.493, 15.653], [2.18, 4.35, 18.74], [2.348, 8.169, 21.78], [0.585, 3.236, 23.595], [4.097, 7.056, 22.067], [5.843, 5.649, 21.581], [7.828, 9.531, 19.012], [0.54, 6.748, 19.913], [7.601, 0.429, 23.532], [4.186, 8.042, 16.973], [4.093, 3.24, 23.594], [0.592, 0.427, 23.538], [4.091, 1.805, 22.069], [3.019, 1.527, 17.243], [0.597, 7.053, 22.074], [9.402, 0.153, 19.534], [7.589, 3.238, 23.591], [4.978, 5.932, 14.526], [0.667, 2.433, 16.944], [2.303, 7.447, 17.734], [9.84, 6.686, 17.453], [9.34, 4.388, 23.168], [7.724, 6.053, 14.931], [7.621, 2.913, 18.592], [2.336, 0.392, 21.584], [9.272, 5.93, 19.293], [3.787, 1.809, 19.703], [2.007, 8.835, 14.151], [2.339, 4.388, 23.169], [0.451, 8.387, 16.999], [5.841, 2.92, 21.774], [2.348, 6.167, 19.37], [4.09, 5.679, 23.535], [0.587, 1.802, 22.066], [4.104, 8.488, 23.595], [6.047, 5.362, 16.018], [0.492, 1.65, 19.854], [5.842, 4.389, 23.163], [7.597, 8.488, 23.593], [5.848, 8.172, 21.772], [5.909, 5.872, 19.329], [1.583, 0.185, 13.827], [9.34, 5.648, 21.588], [2.018, 2.393, 18.865], [3.712, 8.111, 15.068], [9.35, 9.641, 23.164], [9.351, 8.17, 21.78], [0.215, 9.55, 18.554], [4.728, 6.093, 17.477], [4.885, 9.75, 17.806], [0.602, 8.485, 23.601], [6.04, 3.964, 19.119], [7.083, 9.812, 17.268], [1.788, 1.155, 15.563], [7.592, 1.804, 22.062], [5.85, 9.638, 23.164], [7.585, 6.794, 19.946], [8.928, 1.12, 17.76], [5.845, 0.396, 21.581], [7.588, 5.681, 23.541], [7.597, 7.055, 22.068], [4.094, 0.429, 23.537], [2.338, 2.916, 21.783], [9.346, 0.395, 21.577], [2.334, 5.644, 21.585], [5.884, 10.354, 12.138], [7.381, 5.758, 17.627], [4.168, 6.825, 19.902], [6.316, 8.017, 16.628], [0.591, 5.677, 23.546], [2.349, 9.638, 23.169], [7.827, 1.656, 19.993], [9.339, 2.923, 21.775], [3.684, 1.195, 12.238], [4.507, 7.312, 13.386], [4.544, 1.025, 18.238], [8.841, 8.878, 16.424], [8.65, 0.348, 14.197], [0.619, 7.717, 14.978], [2.945, 6.613, 12.623], [7.268, 6.326, 13.066], [9.195, 4.039, 18.993], [2.786, 4.88, 15.541], [10.254, 5.23, 14.332], [1.924, 9.7, 16.136], [6.253, 1.466, 17.574], [8.189, 7.137, 16.497], [0.176, 8.596, 11.767], [6.762, 2.108, 15.784], [7.21, 0.405, 15.396], [10.042, 1.016, 15.3]]}, "structure_after_r2SCAN": {"cell_angstrom": [10.5, 10.5, 29.0], "elements": "Si O Si O O O O O O Si O O Si O O O Si O O O Si O O O Si O O O O O Si O Si Si Si Si Si Si O O O O O Si Si O O O Si O O Si O Si Si O O Si O Si O O O O Si O O O O O Si O O O O Hf O O O O Hf O O Hf O Hf Hf O O O O O Hf O Hf O Hf O Hf Hf Hf O Hf O Hf O Hf O Hf O O Hf O O Hf O Hf O O O O O O Hf Hf Hf Hf O O O O Hf O O O O O O O O O Hf O O O Ga Ga O Ga O O Ga O Tl Tl O O Ga O Ga O O", "tags": "110101100111101110000000111110101111000111001001001010011001101110010001122221121222121211112112111212122211222112112211121112211222222211112212111111111111111111", "positions_angstrom": [[9.812, 1.618, 16.336], [8.114, 1.753, 13.287], [9.562, 9.841, 6.687], [0.951, 5.94, 11.11], [8.583, 8.67, 6.078], [8.527, 2.61, 16.103], [1.813, 2.671, 12.34], [3.155, 3.699, 8.242], [9.185, 4.072, 5.982], [2.512, 6.421, 11.037], [1.449, 10.032, 9.95], [9.777, 3.203, 11.784], [8.304, 8.21, 9.632], [2.905, 9.26, 7.974], [4.146, 9.873, 10.171], [5.754, 3.512, 10.104], [2.795, 9.235, 9.567], [1.441, 1.63, 7.677], [7.373, 2.01, 6.161], [2.531, 6.176, 7.692], [7.741, 3.559, 6.613], [5.068, 5.57, 7.971], [2.299, 7.861, 5.751], [6.284, 1.317, 8.433], [0.589, 2.322, 11.347], [1.154, 2.783, 9.913], [9.274, 9.521, 9.842], [4.389, 3.548, 12.395], [8.591, 9.421, 12.69], [8.574, 0.166, 7.703], [7.125, 8.96, 12.239], [7.752, 3.458, 8.268], [4.505, 10.104, 11.74], [6.864, 2.578, 9.334], [5.664, 4.181, 11.61], [8.249, 2.651, 11.974], [7.122, 0.737, 7.176], [2.515, 6.272, 6.074], [0.587, 4.054, 7.697], [-0.019, 0.788, 11.484], [7.185, 3.877, 12.278], [3.411, 5.393, 10.14], [2.121, 0.061, 5.773], [1.067, 1.28, 6.108], [10.141, 6.891, 11.256], [4.037, 5.784, 5.597], [10.129, 0.573, 5.774], [2.626, 7.757, 10.156], [3.575, 5.255, 8.526], [0.416, 9.106, 7.198], [5.811, 5.795, 11.801], [7.108, 8.424, 6.777], [9.121, 6.308, 12.353], [5.492, 5.781, 6.411], [1.964, 9.177, 6.648], [7.24, 8.182, 10.831], [6.54, 7.808, 13.249], [1.657, 3.068, 8.414], [7.347, 8.009, 8.337], [3.347, 2.344, 12.807], [9.357, 6.982, 9.826], [6.373, 9.893, 6.618], [3.958, 8.866, 12.612], [3.184, 2.104, 14.396], [0.081, 9.809, 10.776], [0.985, 2.749, 5.399], [1.237, 5.369, 5.526], [7.798, 2.014, 10.542], [6.233, 7.219, 6.145], [6.572, 4.59, 6.085], [0.334, 4.105, 6.096], [5.82, 3.076, 15.325], [2.396, 3.902, 18.43], [2.508, 7.69, 21.469], [0.745, 2.756, 23.284], [4.257, 6.576, 21.756], [6.003, 5.17, 21.27], [7.991, 9.099, 18.72], [0.694, 6.265, 19.61], [7.761, -0.051, 23.221], [4.402, 7.59, 16.79], [4.253, 2.76, 23.282], [0.752, -0.053, 23.227], [4.251, 1.325, 21.757], [3.165, 1.059, 16.997], [0.757, 6.573, 21.762], [9.574, -0.298, 19.24], [7.749, 2.759, 23.28], [5.19, 5.662, 14.327], [0.829, 2.058, 16.714], [2.481, 6.989, 17.457], [10.018, 6.198, 17.157], [9.5, 3.909, 22.857], [7.908, 5.67, 14.717], [7.755, 2.451, 18.293], [2.496, -0.087, 21.272], [9.43, 5.431, 19.004], [3.975, 1.362, 19.432], [2.178, 8.441, 13.924], [2.499, 3.908, 22.857], [0.623, 7.932, 16.76], [6.001, 2.441, 21.462], [2.509, 5.711, 19.102], [4.25, 5.2, 23.223], [0.747, 1.323, 21.755], [4.263, 8.008, 23.284], [6.231, 4.915, 15.759], [0.657, 1.189, 19.55], [6.002, 3.91, 22.851], [7.757, 8.009, 23.282], [6.008, 7.693, 21.46], [6.072, 5.396, 19.06], [1.796, -0.185, 13.562], [9.5, 5.169, 21.276], [2.203, 1.942, 18.622], [3.881, 7.825, 14.919], [9.51, 9.161, 22.853], [9.511, 7.691, 21.468], [0.382, 9.03, 18.346], [4.904, 5.603, 17.2], [5.072, 9.319, 17.553], [0.762, 8.006, 23.289], [6.188, 3.497, 18.821], [7.273, 9.406, 16.983], [1.92, 0.764, 15.315], [7.752, 1.325, 21.751], [6.01, 9.158, 22.852], [7.753, 6.318, 19.642], [9.134, 0.645, 17.425], [6.004, -0.084, 21.27], [7.748, 5.201, 23.229], [7.757, 6.576, 21.756], [4.254, -0.051, 23.225], [2.498, 2.437, 21.472], [9.506, -0.084, 21.266], [2.493, 5.165, 21.274], [6.103, 10.189, 12.024], [7.554, 5.285, 17.359], [4.334, 6.39, 19.589], [6.506, 7.568, 16.429], [0.751, 5.198, 23.234], [2.508, 9.158, 22.857], [7.991, 1.189, 19.675], [9.499, 2.443, 21.464], [3.915, 1.051, 12.065], [4.716, 7.091, 13.26], [4.722, 0.585, 17.963], [9.024, 8.438, 16.18], [8.818, 0.174, 13.92], [0.801, 7.275, 14.712], [2.968, 6.584, 12.582], [7.381, 6.086, 12.945], [9.355, 3.551, 18.685], [2.887, 4.422, 15.619], [10.458, 4.968, 14.195], [1.94, 9.321, 15.88], [6.413, 1.032, 17.251], [8.347, 6.712, 16.29], [0.283, 8.398, 11.646], [6.913, 1.709, 15.435], [7.398, -0.007, 15.105], [10.221, 0.795, 14.959]]}, "run_times": ["melt and quench of 2 cells with the learned potential PET-MAD, 64 runs (162 atoms): 3,101 to 7,456 s each on 4 vCPUs (AMD EPYC, Intel Xeon).", "r²SCAN relaxation, 126 runs (162 atoms): 112 to 1,014 s each on 16 vCPUs (AMD EPYC, Intel Xeon).", "HSE06 single point, 4 runs (162 atoms): 435 to 557 s each on 16 vCPUs (AMD EPYC)."]}